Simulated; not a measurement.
{"material": "NiAl(110) on LiF(110) (rock salt structure)", "family": "metal films on oxides and halides", "design": {"metal": "NiAl(110)", "substrate": "LiF(110)"}, "interface": "NiAl(110) on LiF(110) (rock salt structure)", "metal_structure": "caesium chloride", "model": "A clean film on a clean face, at 0 K. It is strained to a common cell with at least six of its atoms to a layer, and never to a smaller one or a multiple of that, even where the two lattices match, so it usually meets the face at many different sites. The work of adhesion is the work to part them, or twice the metal's surface energy if that is less. The contact angle follows from it by the Young–Dupré equation.", "method": "r²SCAN+rVV10 with PAW at 450 eV, in the DFT code. The learned potential PET-MAD searched for the face's reconstruction and the film's placing, and DFT relaxed the lowest that it found, with the ceramic's lower half held and the film's outer layers rigid. There is no dipole correction. Each material's crystal and surface energy, and an insulator's band edges, were calculated once beforehand, and aren't among this design's timed runs.", "check_against_measurements": {"summary": "The work of adhesion was compared with published wetting, mostly read at second hand (Harding 1970, Ogino 1973, Li 1992, Gladkikh 2015, and others). Nearly all is of liquid drops, whose works were divided by 0.78, the median ratio of the liquids' measured tensions to the calculated surface energies. On 46 pairs, changes were 0.73 J/m² off, against 0.84 for predicting none, but changes of substrate alone were no better than predicting none, and Fe, Co and Ni on silica came out about 1 J/m² too low. So the least change is supported only for a change of metal. A single contact angle, fitted to all pairs, does better, at 0.60. Pairs that reacted in the laboratory were left out, though some are allowed here, such as Ti on MgO. The angle was not scored, and the height and the barrier are unchecked. Three pairs that were found later, on Y₂O₃ and BaTiO₃, were missed by 0.4 to 0.6 J/m², and leave those figures nearly as they are. Only 16 of the listed crystals were compared, so the rest are unchecked, as are films of Sb, Bi and compounds.", "properties": {"work of adhesion": {"bar": "missed, with an error in a change of 0.73 J/m² where at most 0.45 was allowed, and 73% of signs right where 80% were needed", "least_change_taken_as_resolved": "0.8 J/m²"}}, "failed": {"a work of adhesion's change between two substrates": "an error in a change of 0.68 J/m², against a bar of 0.45 and 0.60 for predicting no change"}}, "warnings": ["The film is perfectly ordered, and none of its elements is let gather at a face. Its contact angle is only formal."], "caution": "Some of these results are doubtful; see the notes after them.", "work_of_adhesion_J_per_m2": 0.62, "work_to_part_J_per_m2": 0.62, "work_to_part_before_sides_relax_J_per_m2": 0.95, "work_to_part_by_PET_MAD_J_per_m2": 0.5, "given_back_as_sides_relax_J_per_m2": {"film": 0.16, "ceramic": 0.18}, "contact_angle_degrees": 134, "metal_surface_energy_J_per_m2": 2.0, "ceramic_surface_energy_mean_of_both_faces_J_per_m2": 1.05, "first_layer_above_highest_ceramic_atom_angstrom": 2.37, "first_layer_to_nearest_ceramic_atom": {"Al–F": {"least_angstrom": 1.87, "mean_angstrom": 2.81, "film_atoms": 3, "film_atoms_near_the_least": 1, "near_means_within_angstrom": 0.35}, "Al–Li": {"least_angstrom": 2.93, "mean_angstrom": 2.99, "film_atoms": 3, "film_atoms_near_the_least": 3, "near_means_within_angstrom": 0.35}, "Ni–F": {"least_angstrom": 3.0, "mean_angstrom": 3.17, "film_atoms": 3, "film_atoms_near_the_least": 2, "near_means_within_angstrom": 0.35}, "Ni–Li": {"least_angstrom": 3.12, "mean_angstrom": 3.13, "film_atoms": 3, "film_atoms_near_the_least": 3, "near_means_within_angstrom": 0.35}}, "in_the_top_angstrom_of_a_cell_of_the_bare_face": "1 F and 1 Li", "area_angstrom2": 33.5, "film_principal_strains": [-0.0167, -0.0167], "angle_as_laid_between_film_shortest_in_plane_bond_and_face_shortest_repeat_degrees": 15.8, "k_mesh": [5, 4, 1], "electron_barrier_with_HSE06_edges_eV": 5.67, "ceramic_HSE06_gap_on_its_mesh_eV": 11.8, "barrier_range_over_the_middle_atoms_eV": 0.25, "barrier_definition": "The bulk's HSE06 conduction edge, lined up on the electrostatic potential at the slab's middle atoms, less the slab's r²SCAN+rVV10 Fermi level. The range is the span of those atoms' line-ups. That span is between single sites of a thin, relaxed slab, and isn't the mean's error. In 173 test designs the innermost atoms alone moved the mean by at most about 0.25 eV.", "bulk_HSE06_and_r2SCAN_edges_seconds_on_16_CPUs": 9, "crystals": ["NiAl is indexed in Pm-3m, with a = 2.857 Å, as DFT relaxed it. It started from the Crystallography Open Database's entry 9008802, which PET-MAD relaxed first."], "structure_relaxed_by_PET_MAD": {"cell_angstrom": [[2.81, 3.973, 0.0], [-5.619, 3.973, 0.0], [0.0, 0.0, 26.731]], "elements": ["F", "F", "F", "Li", "Li", "Li", "F", "F", "F", "Li", "Li", "Li", "F", "F", "F", "Li", "Li", "Li", "F", "F", "F", "Li", "Li", "Li", "F", "F", "F", "Li", "Li", "Li", "F", "F", "F", "Li", "Li", "Li", "Al", "Al", "Al", "Ni", "Ni", "Ni", "Al", "Al", "Al", "Ni", "Ni", "Ni", "Al", "Al", "Al", "Ni", "Ni", "Ni", "Al", "Al", "Al", "Ni", "Ni", "Ni"], "positions_angstrom": [[-2.813, 5.961, 5.5], [-0.003, 1.988, 5.5], [-0.003, 5.961, 5.5], [-2.81, 3.967, 5.62], [-2.81, 7.94, 5.62], [-0.001, 3.967, 5.62], [-1.407, 3.974, 6.854], [-4.217, 3.974, 6.854], [1.402, 3.974, 6.854], [-1.409, 5.958, 6.802], [1.401, 1.984, 6.802], [-1.409, 1.984, 6.802], [-2.81, 5.96, 8.314], [-0.0, 1.987, 8.314], [-2.81, 1.987, 8.314], [-2.81, 3.973, 8.314], [0.0, 0.0, 8.314], [-0.0, 3.973, 8.314], [-1.404, 3.98, 9.704], [-4.224, 3.968, 9.704], [1.404, 3.974, 9.77], [-1.402, 5.958, 9.658], [1.405, 1.984, 9.666], [-1.406, 1.991, 9.664], [-2.862, 5.97, 11.188], [-0.004, 1.994, 11.186], [0.029, 5.952, 11.172], [-2.813, 3.971, 11.153], [2.83, 3.926, 11.132], [-0.031, 4.018, 11.144], [-1.406, 4.027, 12.433], [-4.233, 3.912, 12.436], [1.394, 4.017, 12.755], [-1.413, 5.961, 12.479], [-4.27, 5.746, 12.424], [-1.372, 2.177, 12.412], [-0.465, 9.32, 15.153], [-4.214, 7.978, 14.59], [0.477, 6.644, 15.146], [-0.92, 4.668, 15.217], [-1.876, 7.322, 15.208], [-2.805, 9.965, 15.211], [-1.401, 5.996, 17.17], [-2.342, 8.638, 17.161], [-3.268, 11.294, 17.162], [0.006, 7.98, 17.2], [-3.754, 6.672, 17.193], [-4.666, 9.288, 17.194], [-0.463, 9.304, 19.211], [-4.209, 7.98, 19.211], [0.473, 6.656, 19.211], [-0.931, 4.669, 19.211], [-1.868, 7.318, 19.211], [-2.804, 9.967, 19.211], [-1.4, 5.993, 21.231], [-2.336, 8.642, 21.231], [-3.273, 11.291, 21.231], [0.005, 7.98, 21.231], [-3.741, 6.656, 21.231], [-4.677, 9.304, 21.231]]}, "structure_relaxed_by_DFT": {"cell_angstrom": [[2.81, 3.973, 0.0], [-5.619, 3.973, 0.0], [0.0, 0.0, 26.731]], "elements": ["F", "F", "F", "Li", "Li", "Li", "F", "F", "F", "Li", "Li", "Li", "F", "F", "F", "Li", "Li", "Li", "F", "F", "F", "Li", "Li", "Li", "F", "F", "F", "Li", "Li", "Li", "F", "F", "F", "Li", "Li", "Li", "Al", "Al", "Al", "Ni", "Ni", "Ni", "Al", "Al", "Al", "Ni", "Ni", "Ni", "Al", "Al", "Al", "Ni", "Ni", "Ni", "Al", "Al", "Al", "Ni", "Ni", "Ni"], "positions_angstrom": [[-2.813, 5.961, 5.5], [-0.003, 1.988, 5.5], [-0.003, 5.961, 5.5], [-2.81, 3.967, 5.62], [-2.81, 7.94, 5.62], [-0.001, 3.967, 5.62], [-1.407, 3.974, 6.854], [-4.217, 3.974, 6.854], [1.402, 3.974, 6.854], [-1.409, 5.958, 6.802], [1.401, 1.984, 6.802], [-1.409, 1.984, 6.802], [-2.81, 5.96, 8.314], [0.0, 1.987, 8.314], [-2.81, 1.987, 8.314], [-2.81, 3.973, 8.314], [0.0, 0.0, 8.314], [0.0, 3.973, 8.314], [-1.4, 3.978, 9.661], [-4.221, 3.969, 9.662], [1.404, 3.974, 9.742], [-1.405, 5.96, 9.676], [1.405, 1.977, 9.674], [-1.406, 1.997, 9.672], [-2.862, 5.969, 11.135], [0.001, 1.989, 11.158], [0.044, 5.951, 11.128], [-2.812, 3.973, 11.113], [2.816, 3.933, 11.132], [-0.011, 4.014, 11.131], [-1.404, 4.038, 12.345], [-4.22, 3.901, 12.347], [1.406, 4.001, 12.749], [-1.406, 5.958, 12.462], [-4.257, 5.737, 12.426], [-1.37, 2.197, 12.417], [-0.467, 9.308, 15.162], [-4.21, 7.974, 14.616], [0.483, 6.651, 15.159], [-0.912, 4.675, 15.258], [-1.884, 7.313, 15.254], [-2.803, 9.96, 15.24], [-1.398, 5.993, 17.196], [-2.336, 8.645, 17.182], [-3.269, 11.285, 17.18], [0.008, 7.979, 17.226], [-3.749, 6.678, 17.213], [-4.666, 9.28, 17.214], [-0.462, 9.303, 19.227], [-4.208, 7.979, 19.227], [0.475, 6.654, 19.227], [-0.93, 4.668, 19.227], [-1.866, 7.317, 19.227], [-2.803, 9.966, 19.227], [-1.398, 5.992, 21.247], [-2.335, 8.641, 21.247], [-3.271, 11.29, 21.247], [0.007, 7.979, 21.247], [-3.739, 6.654, 21.247], [-4.676, 9.303, 21.247]]}, "notes_on_the_results": {"warnings": ["The ceramic's top, from which the height is taken, is at its highest F, and 0.27 Å above the bare face's. Of the atoms in its outer 1 Å, 1 of 3 F has risen by 0.27 Å, 1 of 3 Li has risen by 0.10 Å and 2 of 3 F have sunk by 0.13 Å. The rest have kept their heights within 0.1 Å."]}, "run_times": ["search of a film's placings with PET-MAD (60 atoms): 54 s on 16 vCPUs (AMD EPYC).", "r²SCAN+rVV10 relaxation of a slab, 5 runs (24 to 60 atoms): 37 to 138 s each on 16 vCPUs (AMD EPYC, Intel Xeon).", "r²SCAN+rVV10 levels of a slab (60 atoms): 25 s on 16 vCPUs (AMD EPYC)."]}